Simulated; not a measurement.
{"film": "Ni2Al3", "face": "Ni₂Al₃(10-11)", "precursor": "Ni(Me-amd)2", "co_reactants": ["Al(CH3)2Cl", "H2"], "abbreviations": {"HMe-amd": "N,N'-dimethylacetamidine, C4H10N2", "Me-amd": "N,N'-dimethylacetamidinate, C4H9N2"}, "about": "A calculated cycle of thermal atomic layer deposition (ALD), in growth on one face of the film itself, so it says nothing of nucleation on another material. Its values are calculated, and use a measurement only where they say so. The precursor and the process may never have been tried, and volatility wasn't calculated. * marks an adsorbed species, (g) a gas and (s) a solid. Formulas show which atoms are joined, and no multiple bonds.", "caveat": "In rev-vdW-DF2's tests of this slab with Cl, CO and an adatom, a finer k-mesh than the energies' moved an energy of adsorption by up to 0.01 eV (0.9%), a wider cell (where the site was the same) by 0.01 eV (0.9%), and more held layers by 0.04 eV (2.9%), where the percentages are of those energies' mean size.", "series": ["Thermal ALD on Ni₂Al₃(10-11) with Al(CH3)2Cl and then H2, in which the metal's precursor changes", "Thermal ALD on Ni₂Al₃(10-11) from Ni(Me-amd)2, in which the co-reactant changes", "Thermal ALD from Ni(Me-amd)2 and Al(CH3)2Cl and then H2, in which the film or its face changes"], "conditions": "Ni(Me-amd)2 at 10 Pa for 2 s, then Al(CH3)2Cl at 100 Pa for 10 s, then H2 at 100 Pa for 10 s, each followed by 5 s in vacuum. Single Al(CH3)2Cl units are in equilibrium with larger molecules, which are taken to land as such units with no barrier.", "method": {"slab": "The slab was cut from the crystal at rev-vdW-DF2's lattice (a = 4.023, c = 4.895 Å), and is 8.5 Å thick, with its lowest 56% of atoms held and Al outermost. In rev-vdW-DF2 it had the lowest surface energy of 27 endings of 9 low-index faces that aren't polar, each in its smallest cell, at chemical potentials midway between those of the film's equilibria with its two neighbouring solids.", "dft": "Plane-wave PAW DFT in our DFT code. Each adsorbed fragment and each step was calculated alone on a slab about 11 to 14 Å wide. Learned potentials proposed poses and paths, and rev-vdW-DF2 gave the structures and the adsorbates' harmonic vibrations. r²SCAN+rVV10, optB88-vdW and RPBE are single points on those. optB88-vdW is close kin to rev-vdW-DF2, so their agreement shows little. RPBE has no dispersion, and can leave a molecule unbound on those structures, which acts as a false barrier to its landing, so its kinetics means little for bulky precursors.", "network": "The steps were listed by rule: the loss of each ligand, the scissions of small fragments, chosen transfers of H and of ligands, and the ways to volatile products. A step outside that list may be faster. A metal complex or silane that any of our cycles doses is taken only in the pose in which it lands, even where a step makes it on the face. Some have a form that is lower by 0.2 to about 2 eV, so such a step can be far too slow. A larger ligand breaks down only by the one or two routes that a rough search with the learned potential PET-MAD found easiest, and takes H in one order. That choice matters: for one Ru precursor, adding other cycles' carbon fragments cut the growth 7 to 600 times, and the precursor's own deposition thousands of times. The co-reactant by itself runs on all this cycle's steps, which depend on the precursor's ligands, so its own deposit, and whether growth counts as self-limited, can differ greatly between cycles on one face.", "rates": "Harmonic transition-state theory, on the adsorbates' own modes less a saddle's lowest, with those under 50 cm⁻¹ raised to that, and ideal gases with their full entropy. There's no tunnelling, and equivalent paths count once. Diffusion and a molecule's landing in its adsorbed state are assumed to have no barrier. An atom joins or leaves a solid, with no barrier, as a bare adatom. On a flat face a lone one usually lies well above the solid, so the last ligand may leave more easily at a real step or island. A metal atom can also do so with one of the face's O, as at a kink, and in a further run with one halogen. Either can give etching, which may or may not be real. Where DFT's layers of a compound film's own elements, or of Al or Zn, gather into islands, atoms also pass straight between those and the solids, which can speed etching as well as growth, though a step's values are a lone adatom's. Other atoms first have to leave theirs.", "simulation": "Our own mean-field rate equations, with 15 sites a nm² and nothing fitted to measurements, ran from the clean face for up to 100 cycles. Residues can go on building up for thousands, so even a growth that isn't marked as still changing may later fall, or stop. By-products never return, one with a metal, Si or B but no C or H leaves no faster than its vapour pressure in that functional allows (where it isn't also a reactant, and the calculated solids and 100 Pa of O2 can make it up; RPBE's is often many powers of ten above the others', and can give false etching), and the face keeps its structure. In a cycle, residues stay on top and block the face, and a solid that their chemical potentials favour is only noted. The precursor was also run by itself, on the steps that all its cycles on this face share, and once more with its metal's carbides, nitrides, oxides and phosphides free to grow and one atomic layer of the film within reach. Any carbon of its own can also become graphite, with no barrier, in a third such run, and in no other. In those three its own O, and its N except on a nitride, are crowded as its other fragments are. No other solid has a surface of its own, so the model can miss the growth of an oxide that ends a real window. The cycles ended sooner only where they repeated exactly, or were very slow to integrate. Any others are marked as still changing if their deposit varied by over 5% plus 0.005 atoms a nm² in the last 30, unless they swing. A swing's mean can depend on the time steps. The metal and each calculated compound of the film's two elements can grow, with no barrier to nucleation or to mixing, though a bare metal atom reaches a compound only through its pure solid, and one atomic layer of the earlier film can react in each cycle, or in the whole of a reactant's run by itself. Many windows rest on that depth. Bare foreign adatoms that are under 1e-20 a site name no solid, unless the face also holds islands of them, or bare carbon chains.", "crowding": "A fragment's binding weakens as in DFT's layers of it, or of one with the same two or more atoms other than H, and steeply beyond the densest, which a small cell can make too sharp for a large ligand. Any other, and NH3, is raised by the layer's spreading pressure times its van der Waals footprint, and if it's volatile by at most its binding. Any attraction in DFT's layers is left out, unless single atoms gather into islands. A gas with a calculated vapour pressure counts as volatile above 1e-4 Pa, a sharp switch that can itself start or stop the growth. Only this cycle's own layers lend their curves, so another cycle on this face may crowd the same fragment differently. A molecule that may lie on top of the layer takes almost no room, so one that evaporates slowly can pile up past a layer. A metal complex's saddle is raised as its reactants are, and any other by the mean of its two sides. There are no hydrogen bonds between unlike species, so NH3 and H2O are hindered too much. In 5678 of our rev-vdW-DF2 calculations of a fragment or a saddle in a layer of another, made after this rule was chosen, the mean rise was 0.52 eV, and 0.80 eV by this rule, whose mean error was 0.50 eV (77% of the rises' mean size). 40% of those layers were of O, CO, Cl or F, and 75% on pure metals. A full layer can jam, since a step's products need their whole size in it, which can give a false lack of growth. Growth can be very sensitive to those sizes: making one residue 7% smaller cut one cycle's a hundredfold, and giving fragments that differ only in H their own sizes, in place of one, moved some onsets by over 200 K, in several functionals alike. The model also assumes that H crowds only H, that bare metal atoms crowd only each other, that a co-reactant's own O, N, halogen, Si, B, Al or Zn species crowd only each other (but for O beside a halide or oxide precursor), and that all the rest crowd each other. In DFT's layers those groups do crowd each other. The assumption stands in for a real layer's defects and for reactions on top of it, so the groups' amounts can add up to more than a real face holds. One further run has a single group. Where a layer was calculated in two cells, and its lone fragment binds more strongly in the wider one than in the narrower, that gain is left out, as is any smaller repulsion."}, "checks_against_measurements": ["This model missed our pass mark against published processes (70% of each outcome right, and temperatures within 50 K, better than guessing their median and 75% in order). So did an earlier version, whose cases guided its changes. It ran at its own doses, on flat faces, and is fitted to no case, but wasn't built blind to any. Growth counted, self-limited or not, at any temperature that the paper tried, unless one foreign solid stayed favoured. The figures are rev-vdW-DF2's. Its new cases are too few for a pass. Of 6 processes that grew the metal, it grew it in 3, but all of those are just old cases with one more dose. In 6 that grew an oxide or a nitride, it grew no metal, but nothing else either. For 7 precursors, its temperatures of decomposition were a mean 219 K from the published ones (42% of the absolute temperature; +162 K with its sign), or 120 K (23%; +40 K) if their carbon can become graphite, against 85 K for guessing their median. Many of the published ones are only upper bounds, and one is disputed. On the old cases, which are no test of the changes, it grew the metal in 19 of the 24 that did (RPBE in 4, and rev-vdW-DF2 in 2 if every adsorbate crowds every other), and wrongly in 3 of the 11 that didn't. It was off by 78 K (16%; +58 K) in 18 lowest reported temperatures of growth, against 47 K for guessing, and by 267 K (50%; +255 K) in 8 of decomposition, or 126 K (24%; +37 K) with graphite, against 86 K. Temperatures outside 50 to 650 °C count as those ends, and without graphite 9 of the 15 precursors didn't decompose below 650 °C. Most of the processes that grew the metal burn the ligands of Ru, Rh or Ir, and none confirms the model's growth from a chloride, or of a silicide or an aluminide.", "The model also missed our pass mark on published processes for Co, Cu, Ni, Pt, W and four nitrides, with no silicide or aluminide among them. They were listed beforehand, but the model was then changed after runs on closely related cycles, and a few weren't calculated. In rev-vdW-DF2 it grew the metal in 13 of 15 that did (7 if every adsorbate crowds every other, and 4 in RPBE), though two of those were only a Cu precursor's own decomposition. The count stayed at 13 until more of nitrogen's steps were added, which made it 14, but that came after these results had been seen, so the gain is no test. It grew the metal in just 2 of 12 more that had been set aside as poorer tests. It grew a conducting nitride in 2 of 10 that did, and only from 450 °C. Of 28 that gave an oxide, another nitride or nothing, it wrongly grew the conductor in 11 (4 with that crowding), and nothing in 14. With O₂ or O₃ as the only co-reactant, all 12 processes of Co, Cu, Ni and W really gave oxides, but it gave the metal in 7. It was off by a mean 122 K (23% of the absolute temperature; +89 K with its sign) in 11 lowest reported temperatures of growth, most of all on the nitrides, against 79 K for guessing their median. In 11 temperatures of decomposition, many only bounds and none on Cu or Ni, it was off by 264 K (51%; +264 K), or 135 K (26%; +84 K) with graphite, against 66 K. Those figures count as 650 °C the 2 that didn't grow below that, and the 7 that didn't decompose (1 with graphite).", "Against the tabulated enthalpies of 26 whole reactions of 12 precursors (halides, carbonyls and RuO₄), for each molecule of precursor, the mean absolute error was 1.57 eV (47% of the mean size) in rev-vdW-DF2, 1.59 (47%) in r²SCAN+rVV10, 1.94 (57%) in optB88-vdW and 1.76 (52%) in RPBE. Every one was too far uphill in every method, so the methods' spread doesn't show this error. VASP repeated three of them in all but RPBE, and was a further 0.05 to 0.36 eV uphill (2% to 13% of the error). In rev-vdW-DF2, 93 differences between them of over 0.3 eV (5.1 on average) were 15% off, and 95% had the right sign. So rev-vdW-DF2 missed our pass mark (0.5 eV and 15%). For 3 that burn two precursors' ligands, the mean absolute error was 5.53 eV (8.9% of the mean size) in rev-vdW-DF2, 4.46 (7.1%) in r²SCAN+rVV10, 5.67 (9.1%) in optB88-vdW and 4.88 (7.8%) in RPBE. So rev-vdW-DF2 missed our pass mark (the same).", "Against 15 barriers of small molecules on Ru, Rh, Ir and NiAl, derived from measurements (three are those of functionals that match molecular beams, one of them RPBE), the mean absolute error was 0.41 eV (46% of the mean size) in rev-vdW-DF2, 0.50 (55%) in r²SCAN+rVV10, 0.35 (39%) in optB88-vdW and 0.16 (18%) in RPBE. On average rev-vdW-DF2 put the 7 from the gas 0.56 eV (77%) too low, the 5 splittings on the surface 0.29 eV (31%) too low and the 3 recombinations 0.28 eV (22%) too high. In rev-vdW-DF2, 29 differences between them of over 0.2 eV (0.87 on average) were 58% off, and 86% had the right sign. So rev-vdW-DF2 missed our pass mark (0.2 eV and 25%, with differences under 50% off and 85% right in sign). RPBE met it. Trends between faces are barely tested. No measured case had a halogen, a precursor or a large ligand, or was on Mo or a silicide.", "Against 9 binding energies of H, O and small molecules on Ru, Rh and Ir, derived from measurements, the mean absolute error was 0.33 eV (29% of the mean size) in rev-vdW-DF2, 0.49 (43%) in r²SCAN+rVV10, 0.33 (29%) in optB88-vdW and 0.29 (25%) in RPBE. In rev-vdW-DF2, all of them were too strong. RPBE's error is mostly that of NH₃ and two alkanes, which it binds too weakly or not at all. In rev-vdW-DF2, 7 differences between them of over 0.2 eV (0.61 on average) were 25% off, and 100% had the right sign. So rev-vdW-DF2 missed our pass mark (0.2 eV and 25%, with differences under 50% off and 85% right in sign). Trends between faces are barely tested. No measured case had a halogen, a precursor or a large ligand, or was on Mo or a compound."], "this_network": {"fragments": 77, "steps": {"with a saddle": 119, "with no saddle on their lowest proposed path": 2, "with an estimated top": 1, "dropped, since a fragment of theirs falls apart by itself": 1}, "layers": 17}, "how_steps_are_given": "Each functional's list is the reaction energy and the barrier (electronic, in eV), and log10 of the rate constant per second at 200, 300 and 400 °C. All are for the bare face, and count from reactants that lie apart, so crowding changes them. A rate is the constant times each reactant's coverage, and a landing's is for one site at its dose's pressure. The bonds and the prefactor are rev-vdW-DF2's, and the prefactor goes with the electronic barrier at 300 °C. The lists of fastest steps rank only scissions, chosen transfers and desorption, and not additions or most other reverse steps, which may be faster.", "cycle": {"simulation": "rev-vdW-DF2's at 250 °C", "outcome": "self-limited growth, off the film's composition, with solid C favoured", "its last cycle's balance for each Ni atom, to two figures, without traces but with side reactions, which an endless supply of gas can make huge": "Ni(Me-amd)2(g) + 5 [Al(CH3)2Cl]2(g) + 57 Al(CH3)2Cl(g) → 0.99 NiAl(s) + 0.73 Al(Me-amd)Cl2(g) + 32 Al(CH3)3(g) + 33 Al(CH3)Cl2(g) + 0.85 CH3NC(CH3)NCH2(g) + 0.41 CH3CHNCH3(g) + 0.4 HCN(g) + 0.62 H2(g) + 3.8 CH3(g)", "doubt": "For its gases to leave at 250 °C, the model's crowding has to weaken their binding: CH3NC(CH3)NCH2's by at least 1.9 eV. On a real face they may stay, or react in another way.", "route": "One closed route along that cycle's net flows, for one unit of NiAl. Others run beside it, so its net reaction needn't be the balance. On balance this route takes up no H2.", "net": {"reaction": "Ni(Me-amd)2(g) + [Al(CH3)2Cl]2(g) → NiAl(s) + Al(Me-amd)Cl2(g) + CH3NC(CH3)NCH2(g) + 1/2 H2(g) + 4 CH3(g)", "electronic energy, and free energy at 200, 300 and 400 °C with each gas at 1 bar, in eV": {"rev-vdW-DF2": [6.17, 2.52, 1.87, 1.23], "r²SCAN+rVV10": [5.65, 2.0, 1.35, 0.71], "optB88-vdW": [6.22, 2.57, 1.92, 1.28], "RPBE": [5.35, 1.7, 1.05, 0.41]}, "agreement": "The functionals agree on the sign at 300 °C, where they differ by up to 0.87 eV, or 56% of its mean size.", "by_other_methods": {"about": "Enthalpy at 298 K, partly from measurement. The gases and the solid's free atoms are in each method, in Gaussians, with rev-vdW-DF2's vibrations. The atoms condense by their elements' measured enthalpies of sublimation (CRC Handbook, 2000), and a compound forms from its elements in rev-vdW-DF2. It has no spin–orbit coupling, whose lowering of a heavy atom would put deposition further downhill. No rate or simulation uses it. Against the tabulated enthalpies of 12 reductions of gaseous halides and oxides by H₂, the mean absolute error was 0.46 eV (20% of the mean size) in ωB97M-V, 0.55 (23%) in ωB97M(2) and 0.35 (15%) in CCSD(T). So ωB97M-V missed our pass mark (0.5 eV and 15%). On the 26 reactions by which the slabs' methods were checked, the mean absolute error was 0.72 eV (21% of the mean size) in ωB97M-V, 0.85 (25%) in ωB97M(2) and 0.32 (9.4%) in CCSD(T). On the 3 that burn ligands, the mean absolute error was 1.68 eV (2.7% of the mean size) in ωB97M-V, 1.68 (2.7%) in ωB97M(2) and 0.32 (2.1%) in CCSD(T) (on the 1 that gave a value). No scored case had Rh or Ir. The double hybrid ωB97M(2) can break down on Ni and Co complexes: it gives 4.0 eV for Ni(CO)4 → Ni + 4 CO, over twice CCSD(T)'s 1.9. No scored case had Co.", "enthalpy_at_25_°C_eV": {"CCSD(T)": 5.87, "ωB97M-V": 5.64, "ωB97M(2)": 6.53}}}, "doses": [{"dose": "Ni(Me-amd)2", "sum": "5/2 NiAl(s) + Ni(Me-amd)2(g) + Cl* → 1/2 Ni5Al3(s) + Al(Me-amd)Cl* + Ni* + CH3NC(CH3)NCH2(g) + 1/2 H2(g)", "steps": [{"step": "Ni(Me-amd)2(g) → Ni(Me-amd)2*", "rev-vdW-DF2": [-5.42, 0.0, 3.7, 3.7, 3.7], "r²SCAN+rVV10": [-5.64, 0.0, 3.7, 3.7, 3.7], "optB88-vdW": [-5.56, 0.0, 3.7, 3.7, 3.7], "RPBE": [-3.2, 0.0, 3.7, 3.7, 3.7]}, {"step": "Ni(Me-amd)2* → Ni(Me-amd)* + Me-amd*", "note": "Its lowest proposed path had no saddle. Any further barrier is the height of a pose on that path over the lowest one.", "rev-vdW-DF2": [-1.15, 0.11, 11.2, 11.5, 11.7], "r²SCAN+rVV10": [-1.14, 0.1, 11.4, 11.6, 11.8], "optB88-vdW": [-1.19, 0.08, 11.6, 11.8, 11.9], "RPBE": [-1.51, 0.07, 11.7, 11.8, 12.0], "log10_prefactor": 12.5}, {"step": "Ni(Me-amd)* → Ni(CH3NC(CH3)NCH2)* + H*", "rev-vdW-DF2": [0.66, 7.1, 8.1, 8.8], "r²SCAN+rVV10": [-0.22, 0.59, 7.9, 8.8, 9.4], "optB88-vdW": [-0.29, 0.74, 6.3, 7.4, 8.3], "RPBE": [-0.11, 0.74, 6.3, 7.4, 8.2], "bonds_at_the_saddle": "C–H 1.69 Å", "log10_prefactor": 13.9}, {"step": "Ni(CH3NC(CH3)NCH2)* → Ni* + CH3NC(CH3)NCH2*", "rev-vdW-DF2": [-0.21, 0.67, 5.4, 6.6, 7.5], "r²SCAN+rVV10": [-0.12, 0.78, 4.1, 5.6, 6.6], "optB88-vdW": [-0.25, 0.65, 5.5, 6.7, 7.6], "RPBE": [-0.38, 0.59, 6.2, 7.3, 8.1], "bonds_at_the_saddle": "Ni–N 3.17 Å", "log10_prefactor": 12.5}, {"step": "CH3NC(CH3)NCH2* → CH3NC(CH3)NCH2(g)", "rev-vdW-DF2": [4.07, 4.07, -23.0, -15.6, -10.4], "r²SCAN+rVV10": [4.34, 4.34, -25.9, -18.0, -12.5], "optB88-vdW": [4.17, 4.17, -24.0, -16.4, -11.1], "RPBE": [2.93, 2.93, -10.8, -5.6, -1.9], "log10_prefactor": 20.2}, {"step": "2 H* → H2*", "times": "1/2", "rev-vdW-DF2": [0.8, 1.05, 2.4, 4.2, 5.6], "r²SCAN+rVV10": [0.92, 1.19, 0.9, 3.0, 4.5], "optB88-vdW": [0.87, 1.13, 1.5, 3.5, 5.0], "RPBE": [0.73, 1.05, 2.3, 4.2, 5.6], "bonds_at_the_saddle": "H–H 0.92 Å", "log10_prefactor": 13.4}, {"step": "H2* → H2(g)", "times": "1/2", "rev-vdW-DF2": [0.05, 0.05, 11.5, 11.4, 11.3], "r²SCAN+rVV10": [0.05, 0.05, 11.5, 11.4, 11.3], "optB88-vdW": [0.06, 0.06, 11.3, 11.3, 11.2], "RPBE": [-0.01, 0.0, 12.1, 11.9, 11.8], "log10_prefactor": 11.8}, {"step": "5/2 NiAl(s) → 1/2 Ni5Al3(s) + Al*", "reaction_energy_eV": {"rev-vdW-DF2": 0.93, "r²SCAN+rVV10": 1.14, "optB88-vdW": 0.83, "RPBE": 0.9}}, {"step": "Al* + Me-amd* → Al(Me-amd)*", "rev-vdW-DF2": [0.45, 1.12, 0.4, 2.4, 3.7], "r²SCAN+rVV10": [0.49, 1.29, -1.5, 0.8, 2.4], "optB88-vdW": [0.43, 1.07, 1.0, 2.8, 4.1], "RPBE": [1.06, 1.65, -5.2, -2.3, -0.2], "bonds_at_the_saddle": "Al–N 3.31 Å", "log10_prefactor": 12.2}, {"step": "Al(Me-amd)* + Cl* → Al(Me-amd)Cl*", "rev-vdW-DF2": [-0.2, 0.57, 6.6, 7.7, 8.5], "r²SCAN+rVV10": [0.7, 5.3, 6.6, 7.5], "optB88-vdW": [-0.26, 0.55, 6.8, 7.9, 8.6], "RPBE": [-0.42, 0.41, 8.3, 9.1, 9.7], "bonds_at_the_saddle": "Al–Cl 2.52 Å", "log10_prefactor": 12.7}]}, {"dose": "Al(CH3)2Cl", "sum": "1/2 Ni5Al3(s) + Al(Me-amd)Cl* + [Al(CH3)2Cl]2(g) + Ni* → 7/2 NiAl(s) + Al(Me-amd)Cl2(g) + 4 CH3(g) + Cl*", "steps": [{"step": "[Al(CH3)2Cl]2(g) → 2 Al(CH3)2Cl*", "rev-vdW-DF2": [-2.13, 0.0, 4.4, 2.6, 1.0], "r²SCAN+rVV10": [-2.23, 0.0, 4.7, 3.8, 2.2], "optB88-vdW": [-2.18, 0.0, 4.5, 3.0, 1.4], "RPBE": [-0.93, 0.0, 1.1, -0.5, -1.6]}, {"step": "Al(CH3)2Cl* → Al(CH3)2* + Cl*", "times": "2", "rev-vdW-DF2": [-0.07, 0.26, 10.1, 10.5, 10.9], "r²SCAN+rVV10": [-0.16, 0.26, 10.1, 10.5, 10.9], "optB88-vdW": [-0.02, 0.28, 9.8, 10.3, 10.7], "RPBE": [-0.14, 0.25, 10.1, 10.6, 10.9], "bonds_at_the_saddle": "Al–Cl 3.00 Å", "log10_prefactor": 12.8}, {"step": "Al(Me-amd)Cl* + Cl* → Al(Me-amd)Cl2*", "rev-vdW-DF2": [0.36, 0.92, 3.4, 5.1, 6.4], "r²SCAN+rVV10": [0.33, 1.02, 2.2, 4.2, 5.6], "optB88-vdW": [0.37, 0.93, 3.2, 5.0, 6.3], "RPBE": [0.68, 0.85, 4.1, 5.7, 6.9], "bonds_at_the_saddle": "Al–Cl 3.33 Å", "log10_prefactor": 13.2}, {"step": "Al(Me-amd)Cl2* → Al(Me-amd)Cl2(g)", "rev-vdW-DF2": [2.71, 2.71, -6.9, -1.9, 1.6], "r²SCAN+rVV10": [2.88, 2.88, -8.6, -3.3, 0.3], "optB88-vdW": [2.84, 2.84, -8.3, -3.0, 0.6], "RPBE": [0.77, 0.77, 13.0, 13.1, 13.1], "log10_prefactor": 22.0}, {"step": "Al(CH3)2* → Al(CH3)* + CH3*", "times": "2", "rev-vdW-DF2": [-0.64, 0.01, 12.8, 12.8, 12.8], "r²SCAN+rVV10": [-0.61, 0.06, 12.3, 12.4, 12.5], "optB88-vdW": [-0.7, 0.0, 12.9, 12.9, 12.9], "RPBE": [-0.75, 0.0, 12.8, 12.8, 12.9], "bonds_at_the_saddle": "Al–C 2.41 Å", "log10_prefactor": 12.9}, {"step": "Al(CH3)* → Al* + CH3*", "times": "2", "rev-vdW-DF2": [-0.22, 0.72, 4.6, 5.9, 6.8], "r²SCAN+rVV10": [-0.18, 0.81, 3.6, 5.1, 6.1], "optB88-vdW": [-0.22, 0.76, 4.2, 5.5, 6.5], "RPBE": [-0.11, 0.93, 2.4, 4.0, 5.2], "bonds_at_the_saddle": "Al–C 2.46 Å", "log10_prefactor": 12.2}, {"step": "CH3* → CH3(g)", "times": "4", "rev-vdW-DF2": [2.63, 2.63, -11.2, -6.5, -3.3], "r²SCAN+rVV10": [2.53, 2.53, -10.2, -5.7, -2.6], "optB88-vdW": [2.64, 2.64, -11.3, -6.7, -3.4], "RPBE": [2.27, 2.27, -7.3, -3.3, -0.6], "log10_prefactor": 16.6}, {"step": "Ni* → Ni(s)", "reaction_energy_eV": {"rev-vdW-DF2": 0.06, "r²SCAN+rVV10": -0.2, "optB88-vdW": 0.13, "RPBE": 0.2}}, {"step": "1/2 Ni5Al3(s) + Al* → 5/2 NiAl(s)", "reaction_energy_eV": {"rev-vdW-DF2": -0.93, "r²SCAN+rVV10": -1.14, "optB88-vdW": -0.83, "RPBE": -0.9}}, {"step": "1/3 Ni(s) + Al* → 1/3 NiAl3(s)", "times": "3", "reaction_energy_eV": {"rev-vdW-DF2": -0.47, "r²SCAN+rVV10": -0.54, "optB88-vdW": -0.41, "RPBE": -0.43}}, {"step": "1/2 NiAl3(s) → 1/2 NiAl(s) + Al*", "times": "2", "reaction_energy_eV": {"rev-vdW-DF2": 0.09, "r²SCAN+rVV10": 0.14, "optB88-vdW": 0.04, "RPBE": 0.05}}]}]}, "competing_reactions": {"fastest_steps_of_each_reactant_and_ligand": {"Ni(Me-amd)2*": [{"step": "Ni(Me-amd)2* → Ni(Me-amd)* + Me-amd*", "values": "as above"}, {"step": "Ni(Me-amd)2* → Ni(CH3NC(CH3)NCH2)(Me-amd)* + H*", "rev-vdW-DF2": [-0.66, 1.34, 0.5, 2.8, 4.4], "r²SCAN+rVV10": [-0.62, 1.5, -1.2, 1.4, 3.2], "optB88-vdW": [-0.79, 1.32, 0.7, 3.0, 4.5], "RPBE": [-0.49, 1.32, 0.7, 2.9, 4.5], "bonds_at_the_saddle": "C–H 2.14 Å", "log10_prefactor": 14.5}, {"step": "Ni(Me-amd)2* + H* → Ni(Me-amd)* + HMe-amd*", "note": "Its top is the highest of several saddles.", "rev-vdW-DF2": [-0.62, 1.47, -2.9, -0.3, 1.6], "r²SCAN+rVV10": [-0.59, 1.59, -4.2, -1.4, 0.7], "optB88-vdW": [-0.59, 1.54, -3.7, -0.9, 1.0], "RPBE": [-0.69, 1.74, -5.9, -2.7, -0.5], "bonds_at_the_saddle": "Ni–N 1.99 Å, N–H 1.53 Å", "log10_prefactor": 12.6}, {"step": "Ni(Me-amd)2* → Ni(Me-amd)2(g)", "rev-vdW-DF2": [5.42, 5.42, -35.3, -25.4, -18.4], "r²SCAN+rVV10": [5.64, 5.64, -37.6, -27.3, -20.0], "optB88-vdW": [5.56, 5.56, -36.7, -26.6, -19.4], "RPBE": [3.2, 3.2, -11.6, -5.9, -1.8], "log10_prefactor": 22.3}], "Al(CH3)2Cl*": [{"step": "Al(CH3)2Cl* → Al(CH3)Cl* + CH3*", "rev-vdW-DF2": [-0.25, 10.4, 10.8, 11.1], "r²SCAN+rVV10": [-0.2, 0.25, 10.3, 10.7, 11.0], "optB88-vdW": [-0.27, 10.5, 10.9, 11.2], "RPBE": [-0.36, 0.26, 10.1, 10.6, 10.9], "bonds_at_the_saddle": "Al–C 2.73 Å", "log10_prefactor": 12.9}, {"step": "Al(CH3)2Cl* → Al(CH3)2* + Cl*", "values": "as above"}, {"step": "Al(CH3)2Cl* → Al(CH3)2Cl(g)", "rev-vdW-DF2": [1.71, 1.71, 0.4, 3.4, 5.5], "r²SCAN+rVV10": [1.84, 1.84, -1.0, 2.3, 4.5], "optB88-vdW": [1.76, 1.76, -0.1, 3.0, 5.1], "RPBE": [0.93, 0.93, 8.6, 10.2, 11.3], "log10_prefactor": 18.4}], "H2*": [{"step": "H2* → H2(g)", "values": "as above"}, {"step": "H2* → 2 H*", "rev-vdW-DF2": [-0.8, 0.24, 8.2, 8.4, 8.6], "r²SCAN+rVV10": [-0.92, 0.27, 7.9, 8.2, 8.4], "optB88-vdW": [-0.87, 0.26, 8.0, 8.3, 8.5], "RPBE": [-0.73, 0.32, 7.3, 7.7, 8.0], "bonds_at_the_saddle": "H–H 0.92 Å", "log10_prefactor": 10.6}], "Me-amd*": [{"step": "Me-amd* → CH3CNCH3* + CH3N*", "rev-vdW-DF2": [-0.53, 0.58, 6.9, 7.8, 8.5], "r²SCAN+rVV10": [-0.58, 0.67, 5.9, 7.0, 7.8], "optB88-vdW": [-0.63, 0.51, 7.6, 8.4, 9.0], "RPBE": [-0.17, 0.84, 4.1, 5.6, 6.6], "bonds_at_the_saddle": "N–C 1.96 Å", "log10_prefactor": 12.9}, {"step": "Me-amd* → CH3NC(CH3)NCH2* + H*", "rev-vdW-DF2": [-0.2, 1.17, 0.8, 2.6, 3.9], "r²SCAN+rVV10": [-0.2, 1.26, -0.2, 1.8, 3.2], "optB88-vdW": [-0.27, 1.16, 0.9, 2.7, 4.0], "RPBE": [-0.09, 1.68, -4.6, -1.8, 0.1], "bonds_at_the_saddle": "C–H 1.65 Å", "log10_prefactor": 12.9}], "CH3*": [{"step": "CH3* → CH2* + H*", "rev-vdW-DF2": [-0.02, 1.44, -1.7, 0.7, 2.4], "r²SCAN+rVV10": [0.0, 1.56, -2.9, -0.3, 1.5], "optB88-vdW": [-0.07, 1.49, -2.2, 0.3, 2.1], "RPBE": [0.02, 1.5, -2.4, 0.2, 1.9], "bonds_at_the_saddle": "C–H 1.63 Å", "log10_prefactor": 13.4}, {"step": "CH3* → CH3(g)", "values": "as above"}]}, "the_precursor_alone": {"about": "One dose and purge of the precursor on the clean face at 400 °C, in rev-vdW-DF2's simulation.", "gases_given_off_less_taken_up_per_nm2": {"H2(g)": 34, "CH3CHNCH3(g)": 34, "Ni(Me-amd)2(g)": -31, "HCN(g)": 30, "CH3NC(CH3)NCH2(g)": 26, "CH3NCCH2(g)": 1.5, "C2H2(g)": 0.14}, "left_on_each_nm2": {"Ni*": 11, "N*": 5.7, "C*": 4.6, "CH*": 0.53, "Al(Me-amd)*": 0.28}, "doubt": "For its gases to leave at 400 °C, the model's crowding has to weaken their binding: CH3NC(CH3)NCH2's by at least 1.3 eV. On a real face they may stay, or react in another way.", "one_of_its_routes": "Ni(Me-amd)2(g) → Ni* + CH3NC(CH3)NCH2(g) + CH3CHNCH3(g) + HCN(g) + H2(g)", "steps": [{"step": "Ni(Me-amd)2(g) → Ni(Me-amd)2*", "values": "as above"}, {"step": "Ni(Me-amd)2* → Ni(Me-amd)* + Me-amd*", "values": "as above"}, {"step": "Ni(Me-amd)* → Ni(CH3NC(CH3)NCH2)* + H*", "values": "as above"}, {"step": "Ni(CH3NC(CH3)NCH2)* → Ni* + CH3NC(CH3)NCH2*", "values": "as above"}, {"step": "Me-amd* → CH3CNCH3* + CH3N*", "values": "as above"}, {"step": "CH3NC(CH3)NCH2* → CH3NC(CH3)NCH2(g)", "values": "as above"}, {"step": "CH3N* → CH2N* + H*", "rev-vdW-DF2": [0.03, 0.8, 5.5, 6.8, 7.7], "r²SCAN+rVV10": [-0.03, 0.9, 4.4, 5.9, 6.9], "optB88-vdW": [-0.02, 0.77, 5.8, 7.0, 7.9], "RPBE": [0.1, 0.75, 6.1, 7.2, 8.0], "bonds_at_the_saddle": "C–H 1.70 Å", "log10_prefactor": 13.8}, {"step": "CH2N* → HCN* + H*", "rev-vdW-DF2": [0.16, 1.25, 1.2, 3.3, 4.8], "r²SCAN+rVV10": [0.2, 1.31, 0.7, 2.9, 4.4], "optB88-vdW": [0.07, 1.22, 1.6, 3.6, 5.1], "RPBE": [0.24, 1.31, 0.6, 2.8, 4.4], "bonds_at_the_saddle": "C–H 1.92 Å", "log10_prefactor": 14.4}, {"step": "CH3CNCH3* + H* → CH3CHNCH3*", "rev-vdW-DF2": [-0.03, 0.54, 7.7, 8.7, 9.4], "r²SCAN+rVV10": [0.04, 0.62, 6.9, 8.0, 8.8], "optB88-vdW": [0.02, 0.59, 7.1, 8.2, 9.0], "RPBE": [-0.2, 0.31, 10.2, 10.7, 11.2], "bonds_at_the_saddle": "C–H 1.55 Å", "log10_prefactor": 13.4}, {"step": "CH3CHNCH3* → CH3CHNCH3(g)", "rev-vdW-DF2": [2.3, 2.3, -5.6, -1.4, 1.4], "r²SCAN+rVV10": [2.42, 2.42, -6.9, -2.5, 0.5], "optB88-vdW": [2.39, 2.39, -6.5, -2.2, 0.8], "RPBE": [1.36, 1.36, 4.5, 6.9, 8.5], "log10_prefactor": 18.8}, {"step": "HCN* → HCN(g)", "rev-vdW-DF2": [2.47, 2.47, -8.6, -4.1, -0.9], "r²SCAN+rVV10": [2.66, 2.66, -10.7, -5.8, -2.4], "optB88-vdW": [2.54, 2.54, -9.4, -4.7, -1.5], "RPBE": [1.73, 1.73, -0.8, 2.4, 4.6], "log10_prefactor": 17.6}, {"step": "2 H* → H2*", "values": "as above"}, {"step": "H2* → H2(g)", "values": "as above"}]}, "by_thermodynamics": {"about": "Each reactant's most favourable overall reaction by itself or with the film, whatever its rate, among the calculated solids and this network's gases, by rev-vdW-DF2's free energy at 300 °C.", "Ni(Me-amd)2": {"reaction": "5 Ni2Al3(s) + Ni(Me-amd)2(g) → 11 NiAl(s) + 4 AlN(s) + 7/2 C(s) + 9/2 CH4(g)", "electronic energy, and free energy at 200, 300 and 400 °C with each gas at 1 bar, in eV": {"rev-vdW-DF2": [-14.89, -16.93, -17.27, -17.59], "r²SCAN+rVV10": [-16.04, -18.08, -18.42, -18.74], "optB88-vdW": [-15.31, -17.34, -17.68, -18.01], "RPBE": [-13.15, -15.18, -15.52, -15.85]}, "agreement": "The functionals agree on the sign at 300 °C, where they differ by up to 2.90 eV, or 17% of its mean size."}, "Al(CH3)2Cl": {"reaction": "Al(CH3)2Cl(g) → 1/6 Al4C3(s) + 1/3 AlCl3(s) + 3/2 CH4(g)", "electronic energy, and free energy at 200, 300 and 400 °C with each gas at 1 bar, in eV": {"rev-vdW-DF2": [-1.28, -1.12, -1.09, -1.06], "r²SCAN+rVV10": [-1.42, -1.27, -1.24, -1.2], "optB88-vdW": [-1.3, -1.15, -1.12, -1.08], "RPBE": [-0.7, -0.54, -0.51, -0.48]}, "agreement": "The functionals agree on the sign at 300 °C, where they differ by up to 0.73 eV, or 74% of its mean size."}, "H2": "none"}, "decomposition_in_the_gas": {"method": "Single points in Gaussian bases in our DFT code, on PBE0-D3(BJ) structures, for the single steps that a search with the learned potential OrbMol-v2 found likeliest. Saddles have transition-state theory's rates, and bonds that break without one a ceiling, from rejoining at every collision. The rates are for 10 Pa of the vapour in 100 Pa of N2, and are forward ones alone, so less is lost where the products rejoin. Surfaces, chains and routes of several steps aren't counted, and can be far faster. Against 5 measured rates of silanes' and aluminium alkyls' eliminations at high pressure, the rates were off by a mean factor of 18.1 in ωB97M-V, 19.8 in PBE0-D3(BJ) and 86.0 in r²SCAN-D4. As free-energy barriers, in ωB97M-V, 8 differences between them of over 0.2 eV (0.68 on average) were 29% off, and 100% had the right sign. So ωB97M-V missed our pass mark (tenfold, with differences under 50% off and 85% right in sign). No transition metal's rate was checked, nor the slowing at low pressure. These rates aren't in the simulation.", "Ni(Me-amd)2": {"fastest_at_400_°C": "Ni(Me-amd)2 → NiH(Me-amd) + CH3NC(CH3)NCH2", "doubts": ["Some of these results are doubtful; see the notes after them."], "log10 of a ceiling on the calculated channels' forward rate per second at 200, 300 and 400 °C": {"ωB97M-V": [-7.4, -2.3, 1.3], "PBE0-D3(BJ)": [-8.8, -3.4, 0.4], "r²SCAN-D4": [-7.5, -3.5, -0.3], "ωB97M(2)": [-10.5, -4.7, -1.8], "CCSD(T)": [-9.3, -5.1, -1.8]}, "notes_on_the_results": {"doubts": ["The fastest channel, Ni(Me-amd)2 → NiH(Me-amd) + CH3NC(CH3)NCH2, needs a change of spin, so its real rate may be lower by many powers of ten.", "ωB97M-V's energy of Ni(Me-amd)2 → NiH(Me-amd) + CH3NC(CH3)NCH2 is 43 kJ/mol below CCSD(T)'s 326 (both electronic), so the main value is unsure.", "The energy of Ni(Me-amd)2 → NiH(Me-amd) + CH3NC(CH3)NCH2 by ωB97M(2) lies 43 kJ/mol outside the other functionals' 283 to 305 (all electronic). Either side may be wrong."]}}, "Al(CH3)2Cl": {"fastest_at_400_°C": "Al(CH3)2Cl → Al(CH3)Cl + CH3", "doubts": ["Some of these results are doubtful; see the notes after them."], "log10 of a ceiling on the calculated channels' forward rate per second at 200, 300 and 400 °C": {"ωB97M-V": [-21.8, -14.8, -9.9], "PBE0-D3(BJ)": [-19.4, -12.7, -8.2], "r²SCAN-D4": [-18.0, -11.5, -7.2], "ωB97M(2)": [-21.3, -14.4, -9.6], "CCSD(T)": [-20.6, -13.8, -9.1]}, "notes_on_the_results": {"doubts": ["The splitting of Al2(CH3)4Cl2 isn't counted as decomposition. In ωB97M-V, 0.942% of the formula units in 10 Pa are single Al(CH3)2Cl at 100 °C, and 100% at 400 °C. The total lacks their reactions with each other, and the oligomers' own channels."]}}, "H2": {"fastest_at_400_°C": "H2 → 2 H", "log10 of a ceiling on the calculated channels' forward rate per second at 200, 300 and 400 °C": {"ωB97M-V": [-39.8, -31.6, -25.8], "PBE0-D3(BJ)": [-38.0, -30.1, -24.5], "r²SCAN-D4": [-39.4, -31.3, -25.6], "ωB97M(2)": [-39.8, -31.6, -25.8], "CCSD(T)": [-40.2, -31.9, -26.1]}}}}, "simulated_growth": {"about": "Simulated every 25 °C. Growth is the metal's atoms a nm² in the last cycle, and counts from 0.15. It's unlimited, as in chemical vapour deposition, if it's over 30 or if a dose of the precursor by itself still deposits over a quarter as much after 200 to 1,900 s of it, on the shared steps, which lack any traps or routes that this cycle's add. That deposit may then still be changing, by tenfold or more. What one reactant deposits otherwise is named at about that share, and etching is a net loss of the metal. Such rates assume an endless supply of gas. Self-limited growth needn't be saturated, since the cycle may clear the residues that stop a reactant by itself. A window is where growth is self-limited, the metal's share of the deposit is within 9 at.% of the film's, the precursor doesn't go on depositing with its residues, and no foreign solid is named. One is named only if it's favoured at the end of every dose (in unlimited growth, of the precursor's), among the elements and the incomplete set of compounds, nearly all binary, that were calculated. The face also has to hold over one atom a nm² of each of its foreign elements, even if only in whole ligands, so a solid may be favoured within a window too. Of several, the one that gains most for each of its atoms is named, though another may be more stable. Wherever growth passed those tests as self-limited, up to five cycles were also run with the precursor's dose 100 times as long, and likewise with that of any co-reactant with Al or Zn. The precursor's part of a deposit is its metal, and that co-reactant's is all the rest. Unless that part was then under 4.5 atoms a nm², or under 7.5 times the usual growth, whole runs followed with the dose 10 and 100 times as long, and one that swings gives its mean. A rise from one length to the next is steep if each usual dose's length adds over 0.15 atoms a nm², and over a quarter of the usual growth. Growth doesn't count as self-limited where that part passes 45 atoms a nm² (80 for the precursor on a metal, with a co-reactant of Si or B, or with one of Al or Zn where the precursor alone deposits under 0.15) with or after a steep rise, even if it then levels off. Where the hundredfold dose gave under 45, but over 13.5 and over 22.5 times the usual growth, a dose 1,000 times as long was run too, which counts only if its own rise is steep. All those runs start from the clean face, which a longer dose can poison sooner, so a rise can be missed. The amounts are given up to 400 °C, and not for the further runs. All four functionals put every checked deposition from a halide, a carbonyl or RuO4 too far uphill, by about half of its enthalpy's mean size, so a lack of growth, or etching, may be false even where they agree.", "doubt": "Any metal from the precursor by itself grows at this compound face's rates, though it would soon cover the face, so such growth may be false. As the precursor lands, a ligand already lets go of much of its hold on the metal, so its binding includes that, and its first barriers aren't those of the whole molecule. Whether a search finds such a form is partly chance, and can make similar precursors' binding differ by over 2 eV. The precursor's carbon has no sink in the model's main runs, so any that stays shuts the face, and limits the growth by assumption. A lack of deposition by the precursor alone, or a window's upper end, is therefore no sign that it's stable. In the other limit, if its carbon can also become graphite with no barrier, which may be too easy, the precursor alone first goes on depositing at 100 °C in rev-vdW-DF2. Only bare C atoms and chains become graphite, so any other fragments can jam the face, and delay that by over 100 K. Growth counts as self-limited at 200 to 275 °C in rev-vdW-DF2, though it's unlimited at a lower temperature. Only thresholds tell the two apart, so it may still rise in step with the dose. At 200 °C in r²SCAN+rVV10; 100 °C in RPBE, where no growth is given, Ni starts to deposit within 200 more cycles, though perhaps not as the pure film. A functional was run so long at one temperature at most, so growth may start late at others too. In rev-vdW-DF2 at 325 and 375 to 400 °C a dose converts or removes nearly all of the main solid in the one layer within reach, so with a deeper reach it might go on. Near or below the simulated amounts of C* and N*, DFT's layers rebuild the face or react, so their saturation is unsure, and a real face may go on reacting.", "rev-vdW-DF2": {"outcomes": {"50 to 75 °C": "no growth of Ni2Al3, with solid AlN favoured", "100 °C": "unlimited growth, off the film's composition, with solid C favoured", "125 to 175 °C": "no growth of Ni2Al3, with solid C favoured", "200 to 250 °C": "self-limited growth, off the film's composition, with solid C favoured", "275 °C": "self-limited growth, with solid C favoured", "300 °C": "growth, with solid AlN favoured; the co-reactant by itself, from the clean face, goes on depositing its own metal", "325 °C": "growth, with solid AlN favoured; a dose converts or removes nearly all of the main solid within reach, so the amounts may depend on that assumed depth; the co-reactant by itself, from the clean face, goes on depositing its own metal", "350 °C": "growth, with solid C favoured; the co-reactant by itself, from the clean face, goes on depositing its own metal", "375 to 400 °C": "growth, off the film's composition, with solid AlN favoured; a dose converts or removes nearly all of the main solid within reach, so the amounts may depend on that assumed depth; the co-reactant by itself, from the clean face, goes on depositing its own metal", "425 °C": "the cycles deposit an excess of the co-reactant's metal, off the film's composition, with solid AlN favoured; a dose converts or removes nearly all of the main solid within reach, so the amounts may depend on that assumed depth; the co-reactant by itself, from the clean face, goes on depositing its own metal", "450 to 650 °C": "the cycles deposit an excess of the co-reactant's metal, off the film's composition, with solid AlN favoured; the co-reactant by itself, from the clean face, goes on depositing its own metal"}, "°C": [100, 150, 200, 250, 300, 350, 400], "Ni in a cycle": [0.78, 0.018, 0.21, 3.4, 3.0, 3.0, 3.4], "Al in a cycle": [0, 0.0094, 0.21, 3.4, 3.7, 4.7, 23], "Ni from the precursor alone, with no sink for its carbon": [0.44, 0.015, 0, 0, 0.019, 0.026, 0.023], "the same if its residues can form solids": [0.44, 0.015, 0, 0.19, 0.076, 0, 0], "Ni from the precursor alone, if its residues can form solids, and its carbon graphite, with no barrier": [0.44, 0.015, 0, 0.19, 0.076, 0, 0], "atoms from Al(CH3)2Cl alone, in one dose after a long exposure of the clean face": [0, 0, 0, 0, 0.79, 7.2, 44], "atoms a nm² in a cycle with longer doses of Al(CH3)2Cl": {"200 °C": {"times as long": [1, 10, 100], "Ni": [0.21, 1.4, 4.2], "Al": [0.21, 1.4, 4.8]}}, "still_changing_in_the_last_cycle": "50, 100 to 125 and 250 to 325 °C", "earlier_cycles_that_did_grow_where_the_last_doesn't,_if_ten_or_more": {"75 °C": 20, "125 °C": 46, "175 °C": 10}, "C left in broken ligands by its first dose": [11, 5.0, 5.2, 5.2, 4.8, 4.9, 5.2], "at_75_°C_where_the_cycles_give_no_growth": {"left_on_each_nm2": {"Ni*": 9.7, "CH2N*": 6.6, "NiCl2*": 3.6, "H*": 2.0}, "most_limiting_step": "None was confirmed. Making 1/3 Ni(s) + Al* → 1/3 NiAl3(s) ten times faster both ways raises the growth a few cycles later from 0.0035 to 0.0093, the most of 12 tried that pile up no residue, but that gain fades. Over the last 20 of 200 more cycles the mean growth is 0.1 with that haste, and 0.1 without. No other step was followed so long."}}, "r²SCAN+rVV10": {"outcomes": {"50 to 100 °C": "no growth of Ni2Al3, with solid AlN favoured", "125 to 200 °C": "no growth of Ni2Al3, with solid C favoured", "225 °C": "self-limited growth, with solid C favoured; a dose converts or removes nearly all of the main solid within reach, so the amounts may depend on that assumed depth", "250 °C": "growth, with solid C favoured; a dose converts or removes nearly all of the main solid within reach, so the amounts may depend on that assumed depth; the deposit rises steeply with a longer dose of Al(CH3)2Cl, to several layers", "275 °C": "growth, with solid C favoured; the deposit rises steeply with a longer dose of Al(CH3)2Cl, to several layers", "300 °C": "growth, with solid C favoured; the co-reactant by itself, from the clean face, goes on depositing its own metal", "325 °C": "growth, with solid C favoured; a dose converts or removes nearly all of the main solid within reach, so the amounts may depend on that assumed depth; the co-reactant by itself, from the clean face, goes on depositing its own metal", "350 °C": "growth, off the film's composition, with solid AlN favoured; the co-reactant by itself, from the clean face, goes on depositing its own metal", "375 to 600 °C": "the cycles deposit an excess of the co-reactant's metal, off the film's composition, with solid AlN favoured; a dose converts or removes nearly all of the main solid within reach, so the amounts may depend on that assumed depth; the co-reactant by itself, from the clean face, goes on depositing its own metal", "625 to 650 °C": "the cycles deposit an excess of the co-reactant's metal, off the film's composition, with solid AlN favoured; the co-reactant by itself, from the clean face, goes on depositing its own metal"}, "°C": [100, 150, 200, 250, 300, 350, 400], "Ni in a cycle": [0.061, 0, 0, 2.6, 4.5, 5.8, 4.5], "Al in a cycle": [0, 0.045, 0, 3.9, 7.1, 30, 260], "Ni from the precursor alone, with no sink for its carbon": [0, 0.0052, 0, 0, 0, 0.024, 0.02], "Ni from the precursor alone, if its residues can form solids, and its carbon graphite, with no barrier": [0, 0.0052, 0, 0, 0.021, 0.043, 0.016], "atoms from Al(CH3)2Cl alone, in one dose after a long exposure of the clean face": [0, 0, 0, 0.058, 1.7, 84, 470], "atoms a nm² in a cycle with longer doses of Al(CH3)2Cl": {"250 °C, where a longer dose's amounts are still changing": {"times as long": [1, 10, 100], "Ni": [2.6, 6.2, 7.0], "Al": [3.9, 12, 78]}, "275 °C, where a longer dose's amounts are still changing": {"times as long": [1, 10, 100], "Ni": [4.3, 6.4, 6.4], "Al": [6.5, 34, 320]}}, "still_changing_in_the_last_cycle": "125, 275 and 325 to 375 °C", "earlier_cycles_that_did_grow_where_the_last_doesn't,_if_ten_or_more": {"125 °C": 32, "150 °C": 10, "175 °C": 20}, "C left in broken ligands by its first dose": [14, 12, 5.3, 5.3, 4.9, 4.8, 4.9], "at_200_°C_where_the_cycles_give_no_growth": {"left_on_each_nm2": {"N*": 5.3, "CH2*": 4.4, "Cl*": 2.5, "Al*": 1.9}, "Ni in a cycle, as the mean of the last 20 of 200 more": 0.66, "most_limiting_step": "None was confirmed. Making CH* + H* → CH2* ten times faster both ways raises the growth a few cycles later from 0.004 to 0.89, the most of 18 tried that pile up no residue, but that gain fades. Over the last 20 of 200 more cycles the mean growth is 0.87 with that haste, and 0.66 without. No other step was followed so long."}}, "optB88-vdW": {"outcomes": {"50 to 75 °C": "no growth of Ni2Al3, with solid AlN favoured", "100 to 200 °C": "no growth of Ni2Al3, with solid C favoured", "225 to 250 °C": "self-limited growth, off the film's composition, with solid C favoured", "275 °C": "self-limited growth, with solid C favoured", "300 °C": "self-limited growth, with solid C favoured; a dose converts or removes nearly all of the main solid within reach, so the amounts may depend on that assumed depth", "325 °C": "growth, with solid AlN favoured; a dose converts or removes nearly all of the main solid within reach, so the amounts may depend on that assumed depth; the co-reactant by itself, from the clean face, goes on depositing its own metal", "350 °C": "growth, with solid C favoured; the co-reactant by itself, from the clean face, goes on depositing its own metal", "375 °C": "growth, with solid AlN favoured; the co-reactant by itself, from the clean face, goes on depositing its own metal", "400 °C": "growth, off the film's composition, with solid AlN favoured; the co-reactant by itself, from the clean face, goes on depositing its own metal", "425 to 525 °C": "the cycles deposit an excess of the co-reactant's metal, off the film's composition, with solid AlN favoured; the co-reactant by itself, from the clean face, goes on depositing its own metal", "550 to 625 °C": "the cycles deposit an excess of the co-reactant's metal, off the film's composition, with solid AlN favoured; a dose converts or removes nearly all of the main solid within reach, so the amounts may depend on that assumed depth; the co-reactant by itself, from the clean face, goes on depositing its own metal", "650 °C": "the cycles deposit an excess of the co-reactant's metal, off the film's composition, with solid AlN favoured; the co-reactant by itself, from the clean face, goes on depositing its own metal"}, "°C": [100, 150, 200, 250, 300, 350, 400], "Ni in a cycle": [0.006, 0, 0.12, 2.1, 2.3, 2.4, 3.2], "Al in a cycle": [0, 0.0063, 0.12, 2.1, 3.3, 3.7, 19], "Ni from the precursor alone, with no sink for its carbon": [0.024, 0, 0, 0, 0.0082, 0, 0.006], "Ni from the precursor alone, if its residues can form solids, and its carbon graphite, with no barrier": [0.024, 0, 0, 0.019, 0.021, 0, 0], "atoms from Al(CH3)2Cl alone, in one dose after a long exposure of the clean face": [0, 0, 0, 0, 0.5, 5.4, 35], "still_changing_in_the_last_cycle": "50, 100, 175 and 600 to 625 °C", "earlier_cycles_that_did_grow_where_the_last_doesn't,_if_ten_or_more": {"200 °C": 24}, "C left in broken ligands by its first dose": [9.7, 5.1, 5.3, 5.3, 5.0, 4.9, 5.3], "at_200_°C_where_the_cycles_give_no_growth": {"left_on_each_nm2": {"N*": 5.3, "CH2*": 5.0, "NiCl2*": 3.3, "Ni*": 0.95}, "most_limiting_step": "CH3* → CH3(g), in the dose and purge of Al(CH3)2Cl. Its barrier on the bare face is 2.64 eV. Made ten times faster both ways, it raises the growth a few cycles later from 0.12 to 0.47, the most of 15 tried that pile up no residue. Over the last 20 of 200 more cycles the mean growth is 0.48 with that haste, and 0.12 without."}}, "RPBE": {"outcomes": {"50 to 100 °C": "no growth of Ni2Al3, with solid AlN favoured", "125 °C": "unlimited growth, off the film's composition, with solid C favoured", "150 to 225 °C": "no growth of Ni2Al3, with solid C favoured", "250 °C": "no growth of Ni2Al3, with solid C favoured; the co-reactant by itself, from the clean face, goes on depositing its own metal", "275 °C": "no growth of Ni2Al3, with solid AlN favoured; the co-reactant by itself, from the clean face, goes on depositing its own metal", "300 to 350 °C": "the cycles deposit an excess of the co-reactant's metal, with solid AlN favoured; the co-reactant by itself, from the clean face, goes on depositing its own metal", "375 to 400 °C": "the cycles deposit an excess of the co-reactant's metal, with solid C favoured; the co-reactant by itself, from the clean face, goes on depositing its own metal", "425 to 575 °C": "the cycles deposit an excess of the co-reactant's metal, off the film's composition, with solid C favoured; the co-reactant by itself, from the clean face, goes on depositing its own metal", "600 to 650 °C": "the cycles deposit an excess of the co-reactant's metal, off the film's composition, with solid AlN favoured; the co-reactant by itself, from the clean face, goes on depositing its own metal"}, "°C": [100, 150, 200, 250, 300, 350, 400], "Ni in a cycle": [0.039, 0.0088, 0, 0.0059, 0.025, 0.013, 0.11], "Al in a cycle": [0, 0.019, 0.0065, 0.0085, 1.7, 19, 85], "Ni from the precursor alone, with no sink for its carbon": [0.37, 0, 0, 0, 0, 0, 0], "Ni from the precursor alone, if its residues can form solids, and its carbon graphite, with no barrier": [0.37, 0, 0, 0, 0, 0, 0.017], "atoms from Al(CH3)2Cl alone, in one dose after a long exposure of the clean face": [0, 0, 0, 0.27, 2.3, 47, 230], "still_changing_in_the_last_cycle": "100 to 200, 250 and 300 to 325 °C", "earlier_cycles_that_did_grow_where_the_last_doesn't,_if_ten_or_more": {"175 °C": 79, "200 °C": 22}, "C left in broken ligands by its first dose": [5.8, 3.6, 3.8, 4.6, 3.7, 3.0, 2.9], "at_100_°C_where_the_cycles_give_no_growth": {"left_on_each_nm2": {"Ni*": 9.4, "CH2N*": 3.3, "NiCl*": 2.2, "NiCl2*": 1.8}, "Ni in a cycle, as the mean of the last 20 of 200 more": 1.1, "most_limiting_step": "CH2N* → HCN* + H*, in the dose and purge of Al(CH3)2Cl. Its barrier on the bare face is 1.31 eV. Made ten times faster both ways, it raises the growth a few cycles later from 0.044 to 0.32, the most of 22 tried that pile up no residue. Over the last 20 of 200 more cycles the mean growth is 11 with that haste, and 1.1 without."}}, "rev-vdW-DF2, if every adsorbate crowds every other": {"50 to 175 °C": "no growth of Ni2Al3, with solid AlN favoured", "200 to 300 °C": "no growth of Ni2Al3, with solid C favoured", "325 to 650 °C": "no growth of Ni2Al3, with solid AlN favoured"}, "rev-vdW-DF2, if a metal atom can join or leave the film with one halogen, as at a kink": {"50 to 75 °C": "no growth of Ni2Al3, with solid AlN favoured", "100 °C": "unlimited growth, off the film's composition, with solid C favoured", "125 to 175 °C": "no growth of Ni2Al3, with solid C favoured", "200 to 250 °C": "self-limited growth, off the film's composition, with solid C favoured", "275 °C": "self-limited growth, with solid C favoured", "300 °C": "growth, with solid AlN favoured; the co-reactant by itself, from the clean face, goes on depositing its own metal", "325 °C": "growth, with solid AlN favoured; a dose converts or removes nearly all of the main solid within reach, so the amounts may depend on that assumed depth; the co-reactant by itself, from the clean face, goes on depositing its own metal", "350 °C": "growth, with solid C favoured; the co-reactant by itself, from the clean face, goes on depositing its own metal", "375 to 400 °C": "growth, off the film's composition, with solid AlN favoured; a dose converts or removes nearly all of the main solid within reach, so the amounts may depend on that assumed depth; the co-reactant by itself, from the clean face, goes on depositing its own metal", "425 °C": "the cycles deposit an excess of the co-reactant's metal, off the film's composition, with solid AlN favoured; a dose converts or removes nearly all of the main solid within reach, so the amounts may depend on that assumed depth; the co-reactant by itself, from the clean face, goes on depositing its own metal", "450 to 650 °C": "the cycles deposit an excess of the co-reactant's metal, off the film's composition, with solid AlN favoured; the co-reactant by itself, from the clean face, goes on depositing its own metal"}}, "one_simulated_cycle": {"about": "Cycle 100 of rev-vdW-DF2's simulation at 250 °C, on each nm². Only the largest amounts are given.", "doses": [{"dose": "Ni(Me-amd)2", "gases_given_off_less_taken_up": {"Ni(Me-amd)2(g)": -3.4, "CH3NC(CH3)NCH2(g)": 2.9, "H2(g)": 2.2, "CH3CHNCH3(g)": 1.4, "HCN(g)": 1.4, "Al(Me-amd)Cl2(g)": 1.0}, "left_after_its_purge": {"N*": 9.7, "Ni*": 3.3, "Al(Me-amd)Cl*": 1.4, "CH2*": 1.4, "NiCl*": 0.75, "CH*": 0.6}, "change_in_solids": {"NiAl(s)": -6.6, "Ni5Al3(s)": 1.4}}, {"dose": "Al(CH3)2Cl", "gases_given_off_less_taken_up": {"Al(CH3)2Cl(g)": -190, "Al(CH3)Cl2(g)": 110, "Al(CH3)3(g)": 110, "[Al(CH3)2Cl]2(g)": -17, "CH3(g)": 13, "Al(Me-amd)Cl2(g)": 1.4, "H2(g)": 0.12}, "left_after_its_purge": {"N*": 9.7, "Cl*": 3.1, "CH2*": 1.1, "CH*": 0.88, "NiCl2*": 0.85, "NiCl*": 0.092}, "change_in_solids": {"NiAl(s)": 10, "Ni5Al3(s)": -1.4}}, {"dose": "H2", "gases_given_off_less_taken_up": {"H2(g)": -0.25}, "left_after_its_purge": {"N*": 9.7, "Cl*": 3.1, "CH2*": 1.5, "NiCl2*": 0.84, "CH*": 0.41, "NiCl*": 0.097}, "change_in_solids": {}}], "atoms_still_piling_up_in_each_cycle": {"N": 0.022}}, "simulated_window_up_to_400_°C": {"rev-vdW-DF2": "none", "r²SCAN+rVV10": "none", "optB88-vdW": "none", "RPBE": "none", "agreement": "No functional has one.", "rev-vdW-DF2, if every adsorbate crowds every other": "none", "rev-vdW-DF2, if a metal atom can join or leave the film with one halogen, as at a kink": "none", "self-limited growth, without the window's other conditions": {"rev-vdW-DF2": "200 to 275 °C", "r²SCAN+rVV10": "225 °C", "optB88-vdW": "225 to 300 °C", "RPBE": "none"}}}